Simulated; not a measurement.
{"title": "Mg in place of Ga, by its depth in GaN(10-10), strained by −3.0% in its plane", "sort": "surface segregation", "process": "epitaxy on GaN from the vapour, or its doping, pretreatment or contamination", "equation": "Mg (deep) + Ga (shallow) → Mg (shallow) + Ga (deep)", "surface": "GaN(10-10), strained by −3.0% in its plane: the unreconstructed m-plane. It is clean.", "series": [{"series": "surface segregation, as the strain changes (dopant: Mg; its sublattice: cation sites; crystal: GaN; face: (10-10); cover: none)", "what_changes": "the strain", "here": "strained by −3.0% in its plane"}, {"series": "surface segregation, as the dopant changes (its sublattice: cation sites; crystal: GaN; face: (10-10); cover: none; strain: strained by −3.0% in its plane)", "what_changes": "the dopant", "here": "Mg"}], "method": {"slab": "The slab has 10 atomic layers, and was built, before its strain, at the bulk's r²SCAN+rVV10 lattice constants. Its lowest two layers are held, as is the underside's ending of H. The top's reconstruction and cover were chosen, and weren't tested against others. The dopant was relaxed from the lattice's sites. No other form, such as an interstitial, was searched for. For this record DFT relaxed all but the 48 held atoms of the slab's 176 (Ga₇₉MgN₈₀H₁₆), in a periodic cell of 12.33 by 10.04 Å at 90° (1.24 nm²) that is 27.5 Å high.", "dft": "Plane-wave PAW DFT in our DFT code, with a cutoff of 510 eV (around which the plane waves fade out), a 2×2 mesh of k-points shifted from Γ by 0.5 and 0.5 of a step, Gaussian smearing of 0.02 eV and a dipole correction. Structures were converged on r²SCAN+rVV10's own forces, to 0.03 eV/Å unless a doubt says otherwise, by our optimiser, in which a learned potential only chooses the next point. Each energy is then a single point with a search for lower electronic states, magnetic ones included. The values in HSE06-D3(BJ), rev-vdW-DF2 and RPBE are such single points on r²SCAN+rVV10's structures, and not those methods' own minima or saddles. RPBE has no dispersion term, so can put a state that dispersion binds, as it does a large adsorbed molecule, far too high.", "search": "Each slab was relaxed by DFT from the built lattice, with no search for rebuilt forms, so a lower form may exist."}, "known_errors": ["This sort of step missed our check against measurements. Against 6 measured segregation enthalpies on Si(001) and Ge(001), r²SCAN+rVV10 was off by 0.29 eV on average (53% of their mean size), and too low in 4. On the same structures the error was 0.30 eV (53%) in HSE06-D3(BJ), 0.26 eV (47%) in rev-vdW-DF2, 0.28 eV (51%) in RPBE. Of 9 differences over 0.3 eV between those cases, r²SCAN+rVV10 had the right sign in 8, and was off by 0.39 eV (72%) on average. The references are all one laboratory's, from growth that may not have reached equilibrium, and no compound was checked.", "On our structures, mostly of non-metals, VASP's single points repeated 133 of r²SCAN+rVV10's barriers to 0.008 eV on average (1% of their mean size), and 159 reaction energies to 0.012 eV (1%). A finer k-mesh moved such values by under 0.01 eV on average (under 1%), and by 0.17 eV at most.", "Segregation energies can depend more on the k-mesh than that average, where the dopant gives a carrier. A dopant can also give its carrier to the surface's own states, and its energy then needn't have levelled off by the deep reference's layer.", "Energies are electronic ones, extrapolated to no smearing, with no zero-point, thermal or entropy terms and no spin–orbit coupling. They hold for this slab and coverage, and the slab's size wasn't varied for this case."], "values": [{"quantity": "segregation energy to the top atomic layer", "definition": "The neutral slab's energy with the Mg atom there, less that with it in the sixth atomic layer, so it's negative where the shallower site is favoured. There is one Mg atom to 124 Å² of the face, so neither state is the dilute bulk's.", "eV": {"r²SCAN+rVV10": -1.22, "HSE06-D3(BJ)": -1.67, "rev-vdW-DF2": -0.84, "RPBE": -0.76}, "agreement": "The slab's 3 methods with dispersion agree on the sign, and span 0.83 eV, or 68% of r²SCAN+rVV10's value. RPBE, without dispersion, has the same sign as r²SCAN+rVV10."}, {"quantity": "segregation energy to the second atomic layer", "definition": "As for the value before, at this site.", "eV": {"r²SCAN+rVV10": 0.01, "HSE06-D3(BJ)": -0.21, "rev-vdW-DF2": 0.06, "RPBE": 0.05}, "agreement": "The slab's 3 methods with dispersion disagree on the sign, and span 0.27 eV."}, {"quantity": "segregation energy to the third atomic layer", "definition": "As for the value before, at this site.", "eV": {"r²SCAN+rVV10": -0.33, "HSE06-D3(BJ)": -0.36, "rev-vdW-DF2": -0.29, "RPBE": -0.29}, "agreement": "The slab's 3 methods with dispersion agree on the sign, and span 0.07 eV, or 21% of r²SCAN+rVV10's value. RPBE, without dispersion, has the same sign as r²SCAN+rVV10."}, {"quantity": "segregation energy to the fourth atomic layer", "definition": "As for the value before, at this site.", "eV": {"r²SCAN+rVV10": -0.05, "HSE06-D3(BJ)": -0.12, "rev-vdW-DF2": -0.03, "RPBE": -0.03}, "agreement": "The slab's 3 methods with dispersion agree on the sign, and span 0.09 eV."}], "notes": ["HSE06-D3(BJ)'s values are less sure, since the program warned of the state “Mg in the third atomic layer”, the state “Mg in the fourth atomic layer” and the state “Mg in the sixth atomic layer” (gap may close)."], "states": {"about": "All of these are r²SCAN+rVV10's, unless a key names another method. An atom's number is its place in the cell, and a bonded neighbour is any atom within about 1.3 times the sum of the covalent radii, which at a saddle can be a mere contact. Atoms' moments are Hirshfeld's. A slab's gap and edges are those of the whole thin slab at its k-points, surface states and underside included, so they aren't the material's own. Those points omit Γ, so they can overstate even the slab's gap, and serve only to compare states. The dipole is the whole cell's, and is positive where its positive end is on top.", "each": [{"state": "Mg in the top atomic layer", "formula": "Ga₇₉MgN₈₀H₁₆", "forms_relaxed_by_dft": 1, "bonded_neighbours_Å": {"Mg2": "N22 1.98, N23 1.98, N6 2.04"}, "bader_charges_e": {"Mg2": 1.71}, "moments_muB": {"cell": 1.0, "N6": 0.77}, "gap_eV": {"r²SCAN+rVV10": 1.15, "HSE06-D3(BJ)": 2.12}, "band_edges_from_the_vacuum_eV": {"r²SCAN+rVV10": {"highest_filled": -5.56, "lowest_empty": -4.41}, "HSE06-D3(BJ)": {"highest_filled": -5.97, "lowest_empty": -3.85}}, "dipole_e_Å": 0.36, "positions_Å": "Mg2 4.62 2.20 19.78; N6 4.62 4.23 19.61; N22 3.03 1.87 18.65; N23 6.21 1.87 18.65"}, {"state": "Mg in the second atomic layer", "formula": "Ga₇₉MgN₈₀H₁₆", "forms_relaxed_by_dft": 1, "bonded_neighbours_Å": {"Mg18": "N22 1.97, N13 2.01, N14 2.02, N46 2.08"}, "bader_charges_e": {"Mg18": 1.69}, "moments_muB": {"cell": 1.0, "N14": 0.29, "N13": 0.28, "N15": 0.11, "N16": 0.11}, "gap_eV": {"r²SCAN+rVV10": 0.47, "HSE06-D3(BJ)": 0.89}, "band_edges_from_the_vacuum_eV": {"r²SCAN+rVV10": {"highest_filled": -6.09, "lowest_empty": -5.61}, "HSE06-D3(BJ)": {"highest_filled": -6.31, "lowest_empty": -5.42}}, "dipole_e_Å": 0.04, "positions_Å": "N13 1.46 -0.66 19.87; N14 4.71 -0.66 19.87; Mg18 3.08 -0.04 18.85; N22 3.08 1.92 18.70; N46 3.08 -0.63 16.86"}, {"state": "Mg in the third atomic layer", "formula": "Ga₇₉MgN₈₀H₁₆", "forms_relaxed_by_dft": 1, "bonded_neighbours_Å": {"Mg34": "N53 1.99, N54 1.99, N38 2.01, N22 2.09"}, "bader_charges_e": {"Mg34": 1.69}, "moments_muB": {"cell": 1.0}, "gap_eV": {"r²SCAN+rVV10": 0.1, "HSE06-D3(BJ)": 0.26}, "band_edges_from_the_vacuum_eV": {"HSE06-D3(BJ)": {"highest_filled": -6.32, "lowest_empty": -6.07}}, "dipole_e_Å": 0.15, "positions_Å": "N22 3.08 1.84 18.88; Mg34 3.08 2.42 16.87; N38 3.08 4.43 16.90; N53 1.48 1.86 15.83; N54 4.68 1.86 15.83"}, {"state": "Mg in the fourth atomic layer", "formula": "Ga₇₉MgN₈₀H₁₆", "forms_relaxed_by_dft": 1, "bonded_neighbours_Å": {"Mg50": "N54 2.00, N78 2.01, N47 2.01, N46 2.01"}, "bader_charges_e": {"Mg50": 1.69}, "moments_muB": {"cell": 1.0}, "gap_eV": {"r²SCAN+rVV10": 0.14, "HSE06-D3(BJ)": 0.36}, "band_edges_from_the_vacuum_eV": {"r²SCAN+rVV10": {"highest_filled": -5.96, "lowest_empty": -5.82}, "HSE06-D3(BJ)": {"highest_filled": -6.32, "lowest_empty": -5.96}}, "dipole_e_Å": 0.17, "positions_Å": "N46 3.01 -0.65 16.96; N47 6.24 -0.65 16.96; Mg50 4.62 -0.07 15.91; N54 4.62 1.93 15.87; N78 4.62 -0.65 13.98"}, {"state": "Mg in the sixth atomic layer", "formula": "Ga₇₉MgN₈₀H₁₆", "forms_relaxed_by_dft": 1, "bonded_neighbours_Å": {"Mg82": "N110 2.00, N86 2.00, N78 2.01, N77 2.01"}, "bader_charges_e": {"Mg82": 1.69}, "moments_muB": {"cell": 0.98}, "gap_eV": {"r²SCAN+rVV10": 0.06, "HSE06-D3(BJ)": 0.19}, "band_edges_from_the_vacuum_eV": {"HSE06-D3(BJ)": {"highest_filled": -6.34, "lowest_empty": -6.15}}, "dipole_e_Å": 0.23, "positions_Å": "N77 1.47 -0.65 14.13; N78 4.69 -0.65 14.13; Mg82 3.08 -0.07 13.09; N86 3.08 1.94 13.07; N110 3.08 -0.65 11.18"}]}, "run_times": ["r²SCAN+rVV10 relaxation in our DFT code, with the learned potential PET-MAD choosing the steps, 5 runs (176 atoms): 507 to 1,665 s each on 32 vCPUs (AMD EPYC, Intel Xeon).", "r²SCAN+rVV10 single point in our DFT code, with a search for lower electronic states, 5 runs (176 atoms): 238 to 846 s each on 32 vCPUs (AMD EPYC, Intel Xeon).", "rev-vdW-DF2 single point in our DFT code, with a search for lower electronic states, 5 runs (176 atoms): 176 to 547 s each on 32 vCPUs (AMD EPYC, Intel Xeon).", "RPBE single point in our DFT code, with a search for lower electronic states, 5 runs (176 atoms): 138 to 589 s each on 32 vCPUs (AMD EPYC, Intel Xeon).", "HSE06-D3(BJ) single point in our DFT code, with a search for lower electronic states, 5 runs (176 atoms): 35 to 61 s each on one H200."]}